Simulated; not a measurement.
{"formula": "BaYGe4N7", "space_group": "P6_3mc", "property": "relaxed structure and formation energy", "method": {"name": "r²SCAN", "program": "dft", "known_error": "On compounds other than oxides and halides in our tests, it missed measured formation enthalpies by 0.06 eV per atom and volumes by 1.6% on average. Its competing phases and elements may have used any of our builds. Put on one zero, their energies agreed within 0.13 meV per atom in nine of ten, but about one magnetic run in fifty ended in another state."}, "notes": ["A learned potential took the relaxation's first steps, and DFT finished it. No distortion of lower symmetry was looked for, except any that an order of spins or orbitals brings, so the crystal may be unstable against one.", "The hull is built from a list of measured and predicted phases of these elements, in the same method. Most of those were relaxed by a learned potential and then loosely by DFT, which in a few left the potential's cell as it was.", "In our tests the cohesive energies of 22 transition metals missed by 0.4 eV per atom on average, and a compound carries its elements' errors in proportion.", "A label such as Ge1 counts that element's sites, in the structure's order.", "The formation energy is relative to bcc Ba, hcp Y (ferromagnetic in r²SCAN, unlike the real metal; the moments lower that metal by about 40 meV per Y atom), diamond Ge and N₂ molecules.", "Our list of phases has no other structure of this formula, so none was compared.", "The gap in r²SCAN is typically 20 to 30% too narrow, by our tests."], "values": {"formation_energy_eV_per_atom": -0.717, "energy_above_hull_meV_per_atom": 0, "cohesive_energy_eV_per_atom": 4.96, "band_gap_eV": 1.98, "gap_is_direct": true, "least_direct_gap_eV": 1.98, "density_g_per_cm3": 5.8, "volume_Å3_per_atom": 13.53, "magnetic_order": "none", "dimensions_of_bonding": 3, "is_polar": true, "nearest_neighbours_Å": {"Ge–N": 1.82, "Y–N": 2.33, "Ba–N": 3.1}, "neighbours": {"Ba": "12 N (3 at 3.10, 6 at 3.15 and 3 at 3.19 Å) [BaN₁₂ anticuboctahedron]", "Y": "6 N (3 at 2.33 and 3 at 2.35 Å) [YN₆ octahedron]", "Ge1": "4 N (3 at 1.82 and 1 at 1.97 Å) [GeN₄ tetrahedron]", "Ge2": "4 N (1 at 1.83, 2 at 1.84 and 1 at 2.03 Å) [GeN₄, with angles of 107, 109, 110 and 111°]", "N1": "4 Ge (1 at 1.97 and 3 at 2.03 Å)", "N2 and N3": "2 Ge at 1.82 to 1.84 Å (110 to 114° apart), 1 Y at 2.33 to 2.35 Å and 2 Ba at 3.10 to 3.19 Å"}, "shortest_distances_of_other_pairs_Å": {"Ge–Ge": 3.02, "Y–Ge": 3.63, "Ba–Ge": 3.66, "Ba–Y": 3.83}, "lowest_mixture_of_other_formulas": [{"formula": "BaGe6N8", "space_group": "Imm2", "share_of_atoms": 0.494, "formation_energy_eV_per_atom": -0.357, "structure_is_by_analogy": true}, {"formula": "Ba2Ge5N8", "space_group": "Pmn2_1", "share_of_atoms": 0.33, "formation_energy_eV_per_atom": -0.498, "structure_is_by_analogy": true}, {"formula": "YN", "space_group": "Fm-3m", "share_of_atoms": 0.154, "formation_energy_eV_per_atom": -1.959, "structure_is_from": "the Materials Project"}, {"formula": "N2", "space_group": "Pa-3", "share_of_atoms": 0.022, "formation_energy_eV_per_atom": -0.016, "structure_is_from": "the Materials Project"}], "energy_above_that_mixture_meV_per_atom": -75}, "structure": {"cell": {"a": 6.288, "c": 10.272}, "sites": [["Ba", "2b", "1/3", "2/3", 0], ["Y", "2b", "1/3", "2/3", 0.3724], ["Ge", "2a", 0, 0, 0.448], ["Ge", "6c", 0.1734, 0.8266, 0.6828], ["N", "2a", 0, 0, 0.2563], ["N", "6c", 0.1581, 0.8419, 0.5053], ["N", "6c", 0.4933, 0.5067, 0.7398]], "relaxed_in": "r²SCAN", "before_relaxation": {"source": "a guess, made by putting other elements into another crystal's structure, and relaxing or resizing it with learned potentials", "space_group": "P6_3mc", "cell": {"a": 6.29, "c": 10.252}, "sites": [["Ba", "2b", "1/3", "2/3", 0], ["Y", "2b", "1/3", "2/3", 0.3718], ["Ge", "2a", 0, 0, 0.447], ["Ge", "6c", 0.1737, 0.8263, 0.6818], ["N", "2a", 0, 0, 0.2553], ["N", "6c", 0.1576, 0.8424, 0.5043], ["N", "6c", 0.493, 0.507, 0.7388]]}}, "notes_on_the_results": {"notes": ["Through its 12 N, Ba shares faces with 4 Y, edges with 12 Ge, and corners with 12 Ba. Through its 6 N, Y shares faces with 4 Ba, and corners with 12 Ge. Through its 4 N, each Ge shares edges with 3 Ba, and corners with 3 Y and 6 Ge (Ge–N–Ge 107 to 114°).", "The relaxed crystal is itself among the listed phases, one built by analogy with a form of BaYSi₄N₇.", "No moments survive from a start with parallel spins.", "The band gap is direct, at Γ."]}, "run_times": {"relaxation_and_ground_state": ["The learned potential PET-MAD, first guess at the structure, which DFT may not use (26 atoms): 10 s on 4 vCPUs (Intel Xeon).", "r²SCAN single point, 2 runs (26 atoms): 29 s (48 k-points, spin-polarised) and 43 s (144 k-points) on 4 vCPUs (AMD EPYC).", "r²SCAN relaxation (26 atoms, 48 k-points, 5 steps): 13 s on 16 vCPUs (AMD EPYC).", "r²SCAN single point with band energies (26 atoms, 48 k-points, bands at 39 k-points): 20 s on 16 vCPUs (AMD EPYC).", "r²SCAN single point with band energies (26 atoms, 48 k-points, bands at 18 k-points): 35 s on 4 vCPUs (AMD EPYC).", "Together these used 17 vCPU-minutes."]}}